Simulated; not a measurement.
{"material": "amorphous Ta₂O₅ on monolayer WS₂", "family": "amorphous insulators on monolayer channels", "design": {"channel": "WS2", "host": "Ta", "guest": null, "share": 0.4, "nitrogen": 0}, "what": "one periodic stack of amorphous Ta₂O₅ and monolayer WS₂, with two interfaces", "formula": "Ta30W12H8O79S24", "method": "A stack is periodic, with one perfect trigonal prismatic sheet of 12 formula units between the two faces of a film of the insulator. The film was melted and quenched alone by the learned potential PET-MAD, with every mass set to 25 u, and four hydrogens on each face, which extra anions balance (two H₂O in an oxide). Restraints kept it within 21 Å, the anions apart, and each hydrogen on an anion near its face. That potential, with D3's dispersion, laid the sheet on the film and set the stack's height. Then r²SCAN+rVV10 relaxed its atoms for up to about eight steps at Γ, and r²SCAN at one other k-point lined up the sheet and the film's middle by the potentials at their atoms. The insulator's edges are medians over 6 cells of the glass alone, which PET-MAD quenched and r²SCAN relaxed. They are from PBE0 with 1/ε∞ of exact exchange, in one snapshot of PET-MAD's zero-point and 300 K vibrations. The sheet is cut from the 2H crystal, as r²SCAN+rVV10 relaxes that. Its edges are the free sheet's in HSE06, each moved as spin–orbit coupling moves r²SCAN's. The code is our DFT code, but for the crystal, the spin–orbit shifts and the glass's ε∞, which are VASP's.", "check_against_measurements": {"summary": "This method failed its check, against 20 barriers for holes by photoemission on MoS₂ and WS₂ of one or more layers. A change of insulator was 1.31 eV off (root mean square), where 0.5 was allowed and predicting no change gives 1.28. The values were 1.0 eV off, and the worst, one each of TiO₂ and ZnO, 2.5 eV. Three changes of channel on silica were 0.95 eV off, against 0.57. Six conduction edges by internal photoemission were from 0.4 eV too low to 1.4 eV too high. These figures are from before hydrogen was tethered to the anions in the melt. The channel's gap, which the barrier for electrons subtracts, is unchecked, as are the density, the permittivity and the bonds.", "properties": {}}, "caveats": ["The barriers rest on the dipoles of the film's faces, which the potential and the assumed amount of hydrogen set, and the standard errors leave that out. The potential feels no long-range field, and nothing keeps a film unpolarised. So a stack's barriers are for the film's middle, between faces whose own can differ by 2 eV. An insulator that is grown on a sheet may meet it quite differently, and its screening of the sheet's gap isn't included.", "A stack has a gap if r²SCAN gives it over 0.3 eV at its one k-point. The others are averaged in, and the mean is unsound if they are the majority.", "By our own rule, a cell is partly crystallised if its cations' strongest Bragg peak is over half a perfect crystal's. Glassy ones have 0.15 to 0.4 of it, and some lie between.", "The hybrid's gaps of these glasses can miss those of real films by about 2 eV either way. Silica's is 9.9 eV against a measured 8.9 (Afanas'ev and Stesmans, 2000).", "The quick quench leaves defects in some films, such as molecules of water, or silicon with under four anions."], "this_stack": {"electron_barrier_ev": 0.758, "hole_barrier_ev": 2.831, "r2scan_gap_at_one_k_point_ev": 2.096}, "mean_of_all_stacks": {"electron_barrier_ev": 0.721, "hole_barrier_ev": 2.868, "percent_with_a_gap": 100.0}, "partly_crystallised": false, "strongest_bragg_peak_of_the_cations": 0.285, "closest_pair_across_without_hydrogen": {"atoms": "S–O", "angstrom": 2.98}, "hydrogens_on_no_anion": 0, "oxygens_with_two_or_more_hydrogens": 1, "quench_ps": 13.8, "structure_from_learned_potential": {"lattice_angstrom": [[10.97, 0.0, 0.0], [-5.485, 9.5, 0.0], [0.0, 0.0, 26.653]], "sites_fractional": [["W", 0.1844, 0.6688, 0.0509], ["S", 0.8499, 0.3353, 0.9919], ["S", 0.8506, 0.3355, 0.1094], ["W", 0.3507, 0.0022, 0.0507], ["S", 0.0184, 0.668, 0.9927], ["S", 0.0171, 0.6686, 0.1093], ["W", 0.1836, 0.1682, 0.0506], ["S", 0.8511, 0.8348, 0.9917], ["S", 0.8499, 0.8346, 0.1086], ["W", 0.3504, 0.5012, 0.05], ["S", 0.0174, 0.1685, 0.9918], ["S", 0.0166, 0.1683, 0.1091], ["W", 0.5173, 0.8358, 0.0503], ["S", 0.1837, 0.5024, 0.9918], ["S", 0.1838, 0.5014, 0.1087], ["W", 0.5159, 0.3338, 0.051], ["S", 0.1837, 0.0014, 0.992], ["S", 0.1833, 0.0014, 0.1092], ["W", 0.6842, 0.668, 0.0498], ["S", 0.3502, 0.3345, 0.9919], ["S", 0.3498, 0.3359, 0.1093], ["W", 0.8504, 0.0019, 0.0503], ["S", 0.5172, 0.6692, 0.9916], ["S", 0.5189, 0.6687, 0.1077], ["W", 0.6836, 0.1682, 0.0507], ["S", 0.35, 0.8349, 0.9919], ["S", 0.3511, 0.836, 0.109], ["W", 0.8502, 0.5012, 0.0507], ["S", 0.5172, 0.1685, 0.992], ["S", 0.5172, 0.168, 0.1096], ["W", 0.0174, 0.8349, 0.0505], ["S", 0.682, 0.4994, 0.9925], ["S", 0.6838, 0.5026, 0.1091], ["W", 0.0164, 0.3345, 0.0504], ["S", 0.6836, 0.0019, 0.9917], ["S", 0.6835, 0.0012, 0.1091], ["O", 0.1518, 0.058, 0.6383], ["Ta", 0.5787, 0.7056, 0.3498], ["Ta", 0.9303, 0.1289, 0.5126], ["O", 0.9564, 0.8074, 0.4015], ["O", 0.5942, 0.1729, 0.5828], ["O", 0.2576, 0.0138, 0.3117], ["O", 0.3636, 0.3199, 0.3421], ["O", 0.5813, 0.4932, 0.6983], ["Ta", 0.7171, 0.7424, 0.7808], ["O", 0.4251, 0.2405, 0.6492], ["O", 0.1384, 0.656, 0.2583], ["O", 0.765, 0.8404, 0.3341], ["O", 0.5083, 0.6241, 0.7788], ["Ta", 0.784, 0.7811, 0.5773], ["O", 0.8686, 0.935, 0.7949], ["O", 0.3941, 0.9105, 0.2529], ["Ta", 0.7766, 0.59, 0.6713], ["O", 0.3926, 0.2791, 0.8391], ["O", 0.8312, 0.6861, 0.5274], ["O", 0.3968, 0.7468, 0.4894], ["O", 0.3409, 0.1558, 0.5541], ["O", 0.8882, 0.7366, 0.6244], ["Ta", 0.8347, 0.325, 0.729], ["O", 0.6083, 0.3812, 0.5143], ["O", 0.437, 0.4328, 0.5895], ["Ta", 0.4975, 0.2034, 0.8023], ["O", 0.1175, 0.1925, 0.5331], ["O", 0.097, 0.3311, 0.3847], ["Ta", 0.0569, 0.4227, 0.8203], ["O", 0.6407, 0.6842, 0.6341], ["O", 0.7131, 0.9276, 0.6114], ["O", 0.8044, 0.24, 0.6631], ["O", 0.6519, 0.3293, 0.8526], ["Ta", 0.094, 0.8708, 0.3484], ["O", 0.4569, 0.0395, 0.8263], ["Ta", 0.59, 0.8188, 0.4799], ["Ta", 0.6402, 0.0947, 0.3907], ["Ta", 0.3284, 0.713, 0.2617], ["O", 0.5766, 0.5565, 0.3174], ["O", 0.9226, 0.9645, 0.5596], ["Ta", 0.8818, 0.9381, 0.3934], ["Ta", 0.9493, 0.5446, 0.2922], ["O", 0.7109, 0.9995, 0.4987], ["O", 0.7951, 0.3045, 0.3954], ["O", 0.7584, 0.6011, 0.8094], ["O", 0.6221, 0.4313, 0.4037], ["O", 0.5984, 0.0479, 0.3215], ["O", 0.9593, 0.2836, 0.4719], ["Ta", 0.0049, 0.6896, 0.5141], ["O", 0.9148, 0.4702, 0.7882], ["Ta", 0.7042, 0.1112, 0.6142], ["O", 0.4277, 0.7963, 0.8657], ["O", 0.165, 0.5732, 0.4325], ["Ta", 0.5805, 0.8214, 0.6658], ["O", 0.8962, 0.5059, 0.4619], ["O", 0.6029, 0.1736, 0.4542], ["O", 0.0465, 0.0272, 0.3525], ["O", 0.8186, 0.7191, 0.7248], ["Ta", 0.6914, 0.3691, 0.4556], ["Ta", 0.9519, 0.1217, 0.7738], ["O", 0.8582, 0.1799, 0.5688], ["Ta", 0.5253, 0.308, 0.5823], ["O", 0.6846, 0.4529, 0.6146], ["O", 0.8658, 0.4927, 0.6934], ["O", 0.1031, 0.8754, 0.548], ["O", 0.497, 0.9079, 0.4147], ["Ta", 0.4458, 0.0719, 0.296], ["O", 0.3568, 0.153, 0.7481], ["O", 0.9828, 0.7385, 0.3014], ["O", 0.6619, 0.7722, 0.4207], ["Ta", 0.5641, 0.3724, 0.3334], ["O", 0.2447, 0.5431, 0.8217], ["O", 0.5116, 0.1831, 0.3617], ["O", 0.2222, 0.8129, 0.3725], ["Ta", 0.2895, 0.7657, 0.4341], ["O", 0.6585, 0.7567, 0.8504], ["Ta", 0.2663, 0.1795, 0.6927], ["Ta", 0.9901, 0.4054, 0.4171], ["O", 0.2677, 0.5216, 0.2909], ["O", 0.0236, 0.2358, 0.8338], ["O", 0.9715, 0.4637, 0.8751], ["O", 0.1234, 0.2403, 0.2922], ["O", 0.6631, 0.8406, 0.7262], ["O", 0.2834, 0.359, 0.6881], ["O", 0.0126, 0.5039, 0.3485], ["Ta", 0.4491, 0.4969, 0.6545], ["O", 0.7553, 0.4602, 0.3092], ["O", 0.5481, 0.9733, 0.659], ["O", 0.3934, 0.5707, 0.3844], ["Ta", 0.1506, 0.0545, 0.5677], ["Ta", 0.4579, 0.6518, 0.844], ["O", 0.0328, 0.5912, 0.5578], ["O", 0.513, 0.2511, 0.2704], ["O", 0.8527, 0.6231, 0.9023], ["Ta", 0.2632, 0.4149, 0.3459], ["O", 0.4072, 0.6468, 0.6642], ["O", 0.6558, 0.269, 0.7547], ["O", 0.0875, 0.1247, 0.7309], ["O", 0.6214, 0.7288, 0.5321], ["O", 0.1766, 0.8052, 0.4712], ["O", 0.9087, 0.4062, 0.2412], ["O", 0.4811, 0.7671, 0.3104], ["O", 0.3837, 0.6736, 0.2005], ["O", 0.0221, 0.3496, 0.7501], ["O", 0.4206, 0.5059, 0.8897], ["O", 0.7871, 0.0553, 0.3911], ["O", 0.9359, 0.0087, 0.4589], ["Ta", 0.8175, 0.4963, 0.8473], ["O", 0.7965, 0.1276, 0.7506], ["H", 0.9623, 0.4189, 0.2111], ["H", 0.0413, 0.2425, 0.2806], ["H", 0.3623, 0.5814, 0.1896], ["H", 0.0893, 0.1501, 0.3109], ["H", 0.3008, 0.2529, 0.8262], ["H", 0.4381, 0.886, 0.8533], ["H", 0.8121, 0.6834, 0.9004], ["H", 0.4176, 0.4193, 0.8773]]}, "structure_after_r2scan": {"lattice_angstrom": [[10.97, 0.0, 0.0], [-5.485, 9.5, 0.0], [0.0, 0.0, 26.653]], "sites_fractional": [["W", 0.1845, 0.6581, 0.047], ["S", 0.85, 0.3234, 0.9882], ["S", 0.8512, 0.3246, 0.106], ["W", 0.3505, 0.9911, 0.0468], ["S", 0.0183, 0.6573, 0.9881], ["S", 0.0175, 0.6576, 0.1059], ["W", 0.1837, 0.1573, 0.047], ["S", 0.8513, 0.8249, 0.9878], ["S", 0.8508, 0.8239, 0.1055], ["W", 0.3514, 0.4908, 0.0464], ["S", 0.0172, 0.1576, 0.9879], ["S", 0.0169, 0.1573, 0.1058], ["W", 0.5175, 0.8248, 0.0469], ["S", 0.1843, 0.4911, 0.9878], ["S", 0.1846, 0.491, 0.1055], ["W", 0.5168, 0.3235, 0.0474], ["S", 0.184, 0.9911, 0.9878], ["S", 0.1837, 0.9906, 0.1058], ["W", 0.6848, 0.6572, 0.0464], ["S", 0.3506, 0.3232, 0.9882], ["S", 0.3502, 0.3242, 0.1059], ["W", 0.8504, 0.9909, 0.0468], ["S", 0.5181, 0.6588, 0.9879], ["S", 0.5194, 0.6577, 0.1048], ["W", 0.6838, 0.1573, 0.0472], ["S", 0.3506, 0.8246, 0.9879], ["S", 0.3509, 0.8256, 0.1056], ["W", 0.8509, 0.4908, 0.0469], ["S", 0.5176, 0.1577, 0.9881], ["S", 0.5169, 0.1569, 0.1061], ["W", 0.0176, 0.824, 0.0467], ["S", 0.6823, 0.4884, 0.9884], ["S", 0.6843, 0.4911, 0.1059], ["W", 0.0173, 0.324, 0.0468], ["S", 0.6838, 0.9913, 0.9879], ["S", 0.6839, 0.9905, 0.106], ["O", 0.1535, 0.0677, 0.6406], ["Ta", 0.5851, 0.7185, 0.35], ["Ta", 0.9322, 0.1348, 0.5161], ["O", 0.9643, 0.8184, 0.404], ["O", 0.5914, 0.1787, 0.5858], ["O", 0.265, 0.0258, 0.3145], ["O", 0.3715, 0.3336, 0.3442], ["O", 0.5944, 0.5111, 0.7049], ["Ta", 0.7044, 0.7297, 0.7794], ["O", 0.4225, 0.2705, 0.6516], ["O", 0.1436, 0.6657, 0.2592], ["O", 0.772, 0.8546, 0.3352], ["O", 0.4948, 0.6215, 0.7785], ["Ta", 0.7865, 0.7844, 0.5785], ["O", 0.8544, 0.9267, 0.7944], ["O", 0.3983, 0.9208, 0.2541], ["Ta", 0.7844, 0.6005, 0.6747], ["O", 0.3779, 0.2617, 0.8446], ["O", 0.8367, 0.6931, 0.5276], ["O", 0.4031, 0.7574, 0.4914], ["O", 0.3429, 0.1599, 0.5566], ["O", 0.8932, 0.7423, 0.6248], ["Ta", 0.8268, 0.3218, 0.7307], ["O", 0.6169, 0.3888, 0.5148], ["O", 0.4399, 0.4394, 0.5847], ["Ta", 0.4905, 0.1989, 0.8052], ["O", 0.1197, 0.2, 0.5367], ["O", 0.1068, 0.3423, 0.3885], ["Ta", 0.047, 0.4167, 0.823], ["O", 0.6437, 0.6801, 0.6341], ["O", 0.7083, 0.9214, 0.6107], ["O", 0.7918, 0.2312, 0.6653], ["O", 0.6417, 0.3229, 0.8556], ["Ta", 0.1016, 0.8793, 0.3505], ["O", 0.4503, 0.0317, 0.8246], ["Ta", 0.5951, 0.8238, 0.4807], ["Ta", 0.6452, 0.1022, 0.3917], ["Ta", 0.3334, 0.7217, 0.2603], ["O", 0.5829, 0.5683, 0.3188], ["O", 0.9254, 0.9696, 0.5613], ["Ta", 0.8885, 0.9481, 0.3947], ["Ta", 0.9574, 0.5512, 0.2941], ["O", 0.7131, 0.004, 0.5006], ["O", 0.8007, 0.3142, 0.3977], ["O", 0.7351, 0.5791, 0.8048], ["O", 0.6273, 0.4413, 0.4046], ["O", 0.6039, 0.0569, 0.3225], ["O", 0.9613, 0.2907, 0.4751], ["Ta", 0.011, 0.699, 0.5143], ["O", 0.9097, 0.4681, 0.7894], ["Ta", 0.6939, 0.1055, 0.6155], ["O", 0.4296, 0.7926, 0.869], ["O", 0.1697, 0.5808, 0.4355], ["Ta", 0.5707, 0.8079, 0.6638], ["O", 0.9037, 0.5164, 0.4622], ["O", 0.6043, 0.1813, 0.454], ["O", 0.0514, 0.0352, 0.3535], ["O", 0.8366, 0.7312, 0.7269], ["Ta", 0.6988, 0.3781, 0.4549], ["Ta", 0.9375, 0.1151, 0.7763], ["O", 0.8536, 0.1798, 0.5712], ["Ta", 0.5267, 0.3186, 0.58], ["O", 0.6746, 0.4582, 0.6186], ["O", 0.8632, 0.4902, 0.694], ["O", 0.1073, 0.8831, 0.5491], ["O", 0.506, 0.9131, 0.4152], ["Ta", 0.4511, 0.0817, 0.2968], ["O", 0.3548, 0.1593, 0.7494], ["O", 0.9904, 0.7458, 0.3044], ["O", 0.6704, 0.7815, 0.4213], ["Ta", 0.5705, 0.3829, 0.3339], ["O", 0.235, 0.5392, 0.8248], ["O", 0.5188, 0.1942, 0.3624], ["O", 0.2299, 0.8208, 0.374], ["Ta", 0.2961, 0.7727, 0.4358], ["O", 0.6534, 0.7428, 0.8489], ["Ta", 0.258, 0.1886, 0.6974], ["Ta", 0.9961, 0.4123, 0.42], ["O", 0.2704, 0.5342, 0.2935], ["O", 0.0078, 0.227, 0.8365], ["O", 0.9573, 0.4559, 0.8764], ["O", 0.1306, 0.2533, 0.2946], ["O", 0.6569, 0.8288, 0.7237], ["O", 0.2888, 0.3717, 0.6944], ["O", 0.0177, 0.5111, 0.3512], ["Ta", 0.4588, 0.4827, 0.6542], ["O", 0.7623, 0.4737, 0.3111], ["O", 0.5376, 0.9613, 0.6567], ["O", 0.3993, 0.5873, 0.3857], ["Ta", 0.1519, 0.0605, 0.5705], ["Ta", 0.4492, 0.6432, 0.8447], ["O", 0.0372, 0.5996, 0.5579], ["O", 0.5184, 0.2623, 0.2715], ["O", 0.8464, 0.6314, 0.8966], ["Ta", 0.27, 0.4278, 0.3475], ["O", 0.4063, 0.6303, 0.6609], ["O", 0.6503, 0.2712, 0.7569], ["O", 0.0799, 0.1272, 0.7333], ["O", 0.6257, 0.7298, 0.5313], ["O", 0.1854, 0.8167, 0.472], ["O", 0.9187, 0.4046, 0.2476], ["O", 0.4889, 0.7765, 0.3084], ["O", 0.3871, 0.6796, 0.2001], ["O", 0.0114, 0.342, 0.7524], ["O", 0.4138, 0.496, 0.8889], ["O", 0.796, 0.0686, 0.3919], ["O", 0.9399, 0.0201, 0.4604], ["Ta", 0.8056, 0.4907, 0.8469], ["O", 0.7829, 0.1222, 0.753], ["H", 0.9334, 0.4018, 0.2121], ["H", 0.0512, 0.2563, 0.2803], ["H", 0.3369, 0.6014, 0.1772], ["H", 0.0951, 0.1616, 0.3122], ["H", 0.2773, 0.2128, 0.8397], ["H", 0.438, 0.8789, 0.8542], ["H", 0.7993, 0.6861, 0.8937], ["H", 0.4076, 0.4076, 0.8763]]}, "definitions": "The barrier for holes is the channel's valence edge less the insulator's, and that for electrons is the insulator's conduction edge less the channel's. By our own rule, the glass's valence edge passes over one filled level for every 20 anions, which in oxides usually puts it 0.2 to 0.7 eV under the highest, and with nitrogen can put it further. Its conduction edge passes over up to as many empty levels that are spread over fewer than ten atoms.", "run_times": ["r²SCAN and HSE06 on the channel in our DFT code, 2 runs (3 to 12 atoms): 22 to 28 s each on 16 vCPUs (AMD EPYC, Intel Xeon).", "melt, quench and vibrations of the glass with PET-MAD, 6 runs (98 atoms): 900 to 1,981 s each on 4 vCPUs (AMD EPYC, Intel Xeon).", "r²SCAN relaxation of the glass in our DFT code, 6 runs (98 atoms): 135 to 507 s each on 16 vCPUs (AMD EPYC, Intel Xeon).", "levels of the glass in our DFT code, once with HSE06 and twice with dielectric-dependent PBE0, 6 runs (98 atoms): 205 to 414 s each on 16 vCPUs (AMD EPYC).", "melt and quench of the film with PET-MAD, 16 runs (117 atoms): 723 to 2,313 s each on 4 vCPUs (AMD EPYC, Intel Xeon).", "relaxation of the sheet on the film with PET-MAD and D3, 16 runs (153 atoms): 281 to 653 s each on 4 vCPUs (AMD EPYC, Intel Xeon).", "r²SCAN+rVV10 relaxation of the stack in our DFT code, 16 runs (153 atoms): 56 to 257 s each on 16 vCPUs (AMD EPYC, Intel Xeon)."]}